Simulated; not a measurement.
{"formula": "SnO2", "crystal": "SnO2", "space_group": "P4_2/mnm", "property": "how much a point defect lowers the lattice thermal conductivity", "of": {"defect": "Fe between the atoms", "charge": 2, "unpaired_electrons": 4, "masses_amu": {"Fe": 55.8}, "1e20_per_cm3_as_percent_of_the_atoms": 0.12}, "series": ["Defects between the atoms in SnO2, at a charge of +2, as scatterers of heat", "Fe between the atoms in SnO2, at each charge, as a scatterer of heat", "Fe between the atoms in different crystals, at a charge of +2, as a scatterer of heat"], "method": {"programs": "VASP 6.6.1 for the forces, phono3py 4.13 for three-phonon scattering and the Boltzmann equation, FourPhonon 1.3 for four-phonon scattering, and our own scripts for the sum over the three lowest branches, isotope scattering (by Tamura's formula), relaxations, force constants and T-matrix", "steps": ["The defect's spin and starting structure were taken from a separate search of ours in VASP, among several structures.", "It was relaxed in r²SCAN in supercells of 72 and 192 sites, and from r²SCAN's structure in HSE06 and in PBEsol in 72, each at that method's own lattice constants, in a uniform background charge, with its spin held. Its distances and stretching constants are given for the large supercell in r²SCAN, and for the small one in the other two. ", "In each of those, force constants were calculated for the guest and its first neighbours, and for any far-moved or spin-bearing atoms and their neighbours, by moves of ±0.02 Å, with symmetry used for equivalent atoms. In r²SCAN's small supercell that was done for the nearest 15 atoms, out to about the second neighbours, and every method takes the outer ones' part from there. HSE06 and PBEsol take the change from the small supercell to the large one from r²SCAN. Further out, to about 9 Å, the change in the force constants comes from the defect's strain and the pure crystal's third-order constants.", "Each phonon's rate of scattering is the T-matrix's, which holds to all orders for one defect in an endless crystal (after Mingo and others, 2010). It's averaged over the defect's orientations, multiplied by the concentration, and added to the phonon's other rates. A rate that is given for a frequency is a weighted mean over the phonons within about 12% of it, each scaled to it as the fourth power (or within about 20% and as the square, for the pure crystal's). So near a sharp resonance it can be far from the rate at that very frequency. Mass and bonds interfere, so their separate parts don't add up to the whole. A resonance here is a frequency at which one scattering channel's phase shift rises through an odd multiple of π/2, where that channel scatters as strongly as it can. It may be sharp or very broad, and is counted only if the shift goes on by at least 0.1π before it falls back. The shifts are found with the crystal's spectrum smoothed over about 0.2% of its highest frequency, so a resonance that needs a sharper feature of that spectrum, such as a flat band's edge, isn't counted. In 200 tests on coarser grids of frequencies and wavevectors, 96% gave the same result within 3%. In the others the lowest resonance moved by up to 60%, or was found on only one grid.", "The pure crystal was relaxed in each method, at 0 K and with no thermal expansion. HSE06's was relaxed in r²SCAN with the hybrid's change in the forces and stress added, as found in a supercell of 72 atoms.", "Its harmonic force constants come from moving each atom by ±0.02 Å, in r²SCAN in a supercell of 192 atoms. HSE06's and PBEsol's are those, plus the method's own difference from r²SCAN in 72 atoms. Each supercell has one k-point, away from Γ, and a cutoff of 420 eV. The dipoles' long-range part has VASP's Born charges in PBEsol, and the electronic permittivity in r²SCAN from our DFT code. It's multiplied by 1.06 in HSE06 and 0.89 in PBEsol, as fitted to their distant force constants.", "Its third- and fourth-order constants were fitted to the forces in small, randomly shaken supercells, in r²SCAN and in PBEsol. HSE06 has no fit of its own. It takes r²SCAN's, with the third order multiplied by 1.00, the ratio of the two methods' cubic forces in one shaken supercell.", "The conductivity is the lattice's alone, with three-phonon, four-phonon and natural isotope scattering, and is a mean over directions unless one is named. Relaxation times were summed over a mesh of 7,225 wavevectors, except in the three lowest branches, which our own script summed over 6,000 distinct ones that crowd towards Γ. There the three- and four-phonon rates are interpolated, with the three-phonon ones near Γ calculated on meshes two and four times as fine. For longer waves than were calculated, both are taken to fall as the square of the frequency. What the full solution of the Boltzmann equation adds to the relaxation times' result was taken from a mesh of 1,053 wavevectors, and the tunnelling between branches was added."], "known_error": "This method missed our pass mark against measurements at 300 K. For 11 impurities that give few free carriers, r²SCAN's added thermal resistivity is typically off by a factor of 1.6, either way, where the mark was 1.5. The worst three are off by 2.5 to 3, and the conductivity itself typically by 22%. Of 21 pairs of their samples that differ clearly, 15 are in the right order. A twelfth impurity gave no result. No oxide or interstitial is in that check. It's much worse for dopants that give free carriers. For five in Si, 3C-SiC and GaN, the measured added resistivity is typically four times r²SCAN's, and can be far more, probably because the carriers' own scattering is left out. So these values aren't those of a crystal with that many free carriers. The change in the force constants is cut off beyond the nearest atoms, in every method alike. Against r²SCAN's own forces for a frozen sound wave, on ten dopants, that put the bonds' part of the scattering off by about 10% in the middle of the acoustic band, and by a typical factor of 1.5 (2.7 at worst) at the lowest frequencies tested, either way. Against published calculations of 12 defects, r²SCAN's added resistivity is within 40% for nine. For three shallow dopants it's about two to four times smaller than theirs, which we haven't explained."}, "results": {"r²SCAN": {"mean_conductivity_at_300_K_without_free_carriers_W_per_m_K": {"pure": 47.4, "1e17 per cm³": 47.4, "1e18 per cm³": 47.0, "1e19 per cm³": 44.2, "1e20 per cm³": 31.1, "1e21 per cm³": 13.7}, "defects_per_cm3_that_lower_it_by": {"a tenth": 1.6e+19, "half": 2.4e+20}, "with_1e20_defects_per_cm3": {"fall_at_300_K_percent": 34, "added_thermal_resistivity_at_300_K_m_K_per_kW": 11, "conductivity_at_300_K_with_part_of_the_scattering_W_per_m_K": {"the change of the bonds alone, as if the guest had no mass": 31.9}, "other_conductivities_W_per_m_K": {"across c, at 300 K": {"pure": 41.5, "with_defects": 26.4}, "along c, at 300 K": {"pure": 59.2, "with_defects": 40.3}, "at 200 K": {"pure": 80.8, "with_defects": 44.7}, "at 400 K": {"pure": 33.2, "with_defects": 23.9}, "at 600 K": {"pure": 20.8, "with_defects": 16.6}, "with boundaries that limit free paths to 20 nm, at 300 K": {"pure": 12.1, "with_defects": 9.21}, "with boundaries that limit free paths to 100 nm, at 300 K": {"pure": 23.9, "with_defects": 15.5}, "with boundaries that limit free paths to 1000 nm, at 300 K": {"pure": 37.8, "with_defects": 23.3}}, "below_which_half_of_the_heat_is_carried_by_relaxation_times_at_300_K": {"frequency_THz": {"pure": 3.1}, "free_path_nm": {"pure": 80}}, "mean_scattering_rates_of_phonons_at_300_K_per_ns": {"1.5 THz": {"by_the_defects": 2.7, "by_their_bonds_alone": 2.4, "in_the_pure_crystal": 15}, "2 THz": {"by_the_defects": 11, "by_their_bonds_alone": 9.9, "in_the_pure_crystal": 26}, "3 THz": {"by_the_defects": 120, "by_their_bonds_alone": 73, "in_the_pure_crystal": 52}, "4 THz": {"by_the_defects": 100, "by_their_bonds_alone": 84, "in_the_pure_crystal": 90}, "6 THz": {"by_the_defects": 120, "by_their_bonds_alone": 100, "in_the_pure_crystal": 170}, "8 THz": {"by_the_defects": 120, "by_their_bonds_alone": 130, "in_the_pure_crystal": 230}}}, "lowest_resonance": {"frequency_THz": 2.9}, "the_guest's_neighbours": [{"to": "2 O", "distance_Å": 1.9, "stretching_constant_eV_per_Å2": 12.7}, {"to": "4 O", "distance_Å": 2.21, "stretching_constant_eV_per_Å2": 2.1}, {"to": "2 Sn", "distance_Å": 2.64, "stretching_constant_eV_per_Å2": 6.1}], "principal_stiffnesses_against_moving_that_atom_alone_eV_per_Å2": {"Fe": [6.5, 11.3, 30.2]}}, "HSE06": {"mean_conductivity_at_300_K_without_free_carriers_W_per_m_K": {"pure": 47.9, "1e17 per cm³": 47.9, "1e18 per cm³": 47.6, "1e19 per cm³": 44.8, "1e20 per cm³": 31.6, "1e21 per cm³": 13.9}, "defects_per_cm3_that_lower_it_by": {"a tenth": 1.6e+19, "half": 2.5e+20}, "with_1e20_defects_per_cm3": {"fall_at_300_K_percent": 34, "added_thermal_resistivity_at_300_K_m_K_per_kW": 11, "conductivity_at_300_K_with_part_of_the_scattering_W_per_m_K": {"the change of the bonds alone, as if the guest had no mass": 32.5}, "other_conductivities_W_per_m_K": {"across c, at 300 K": {"pure": 41.7, "with_defects": 26.7}, "along c, at 300 K": {"pure": 60.4, "with_defects": 41.5}, "at 200 K": {"pure": 82.1, "with_defects": 45.7}, "at 400 K": {"pure": 33.6, "with_defects": 24.4}, "at 600 K": {"pure": 21.0, "with_defects": 16.9}, "with boundaries that limit free paths to 20 nm, at 300 K": {"pure": 12.4, "with_defects": 9.41}, "with boundaries that limit free paths to 100 nm, at 300 K": {"pure": 24.1, "with_defects": 15.8}, "with boundaries that limit free paths to 1000 nm, at 300 K": {"pure": 38.1, "with_defects": 23.7}}, "below_which_half_of_the_heat_is_carried_by_relaxation_times_at_300_K": {"frequency_THz": {"pure": 3.1}, "free_path_nm": {"pure": 83}}, "mean_scattering_rates_of_phonons_at_300_K_per_ns": {"1.5 THz": {"by_the_defects": 2.7, "by_their_bonds_alone": 2.5, "in_the_pure_crystal": 14}, "2 THz": {"by_the_defects": 11, "by_their_bonds_alone": 10, "in_the_pure_crystal": 25}, "3 THz": {"by_the_defects": 110, "by_their_bonds_alone": 70, "in_the_pure_crystal": 51}, "4 THz": {"by_the_defects": 110, "by_their_bonds_alone": 84, "in_the_pure_crystal": 90}, "6 THz": {"by_the_defects": 120, "by_their_bonds_alone": 100, "in_the_pure_crystal": 170}, "8 THz": {"by_the_defects": 120, "by_their_bonds_alone": 130, "in_the_pure_crystal": 220}}}, "lowest_resonance": {"frequency_THz": 2.9}, "the_guest's_neighbours": [{"to": "2 O", "distance_Å": 1.91, "stretching_constant_eV_per_Å2": 12.3}, {"to": "4 O", "distance_Å": 2.21, "stretching_constant_eV_per_Å2": 2.0}], "principal_stiffnesses_against_moving_that_atom_alone_eV_per_Å2": {"Fe": [6.5, 12.4, 31.3]}}, "PBEsol": {"mean_conductivity_at_300_K_without_free_carriers_W_per_m_K": {"pure": 38.6, "1e17 per cm³": 38.6, "1e18 per cm³": 38.3, "1e19 per cm³": 36.0, "1e20 per cm³": 25.2, "1e21 per cm³": 11.1}, "defects_per_cm3_that_lower_it_by": {"a tenth": 1.6e+19, "half": 2.3e+20}, "with_1e20_defects_per_cm3": {"fall_at_300_K_percent": 35, "added_thermal_resistivity_at_300_K_m_K_per_kW": 14, "conductivity_at_300_K_with_part_of_the_scattering_W_per_m_K": {"the change of the bonds alone, as if the guest had no mass": 25.6}, "other_conductivities_W_per_m_K": {"across c, at 300 K": {"pure": 33.7, "with_defects": 21.5}, "along c, at 300 K": {"pure": 48.3, "with_defects": 32.6}, "at 200 K": {"pure": 65.4, "with_defects": 35.8}, "at 400 K": {"pure": 27.1, "with_defects": 19.5}, "at 600 K": {"pure": 16.9, "with_defects": 13.5}, "with boundaries that limit free paths to 20 nm, at 300 K": {"pure": 10.9, "with_defects": 8.24}, "with boundaries that limit free paths to 100 nm, at 300 K": {"pure": 20.7, "with_defects": 13.3}, "with boundaries that limit free paths to 1000 nm, at 300 K": {"pure": 31.4, "with_defects": 19.2}}, "below_which_half_of_the_heat_is_carried_by_relaxation_times_at_300_K": {"frequency_THz": {"pure": 3.0}, "free_path_nm": {"pure": 68}}, "mean_scattering_rates_of_phonons_at_300_K_per_ns": {"1.5 THz": {"by_the_defects": 4.1, "by_their_bonds_alone": 3.6, "in_the_pure_crystal": 19}, "2 THz": {"by_the_defects": 21, "by_their_bonds_alone": 16, "in_the_pure_crystal": 33}, "3 THz": {"by_the_defects": 100, "by_their_bonds_alone": 110, "in_the_pure_crystal": 65}, "4 THz": {"by_the_defects": 120, "by_their_bonds_alone": 97, "in_the_pure_crystal": 110}, "6 THz": {"by_the_defects": 120, "by_their_bonds_alone": 100, "in_the_pure_crystal": 170}, "8 THz": {"by_the_defects": 160, "by_their_bonds_alone": 170, "in_the_pure_crystal": 310}}}, "lowest_resonance": {"frequency_THz": 2.5}, "the_guest's_neighbours": [{"to": "2 O", "distance_Å": 1.9, "stretching_constant_eV_per_Å2": 11.6}, {"to": "4 O", "distance_Å": 2.2, "stretching_constant_eV_per_Å2": 1.7}, {"to": "2 Sn", "distance_Å": 2.63, "stretching_constant_eV_per_Å2": 6.0}], "principal_stiffnesses_against_moving_that_atom_alone_eV_per_Å2": {"Fe": [5.9, 10.0, 27.9]}}}, "agreement": "At 300 K, 1e20 of these defects per cm³ lower the mean conductivity by 34% in r²SCAN, 34% in HSE06 and 35% in PBEsol. So the methods roughly agree on the added resistivity, whose largest value is 1.29 times the smallest. The lowest resonance is at 2.9 THz in r²SCAN, 2.9 THz in HSE06 and 2.5 THz in PBEsol.", "structure": {"host": {"cell_in_Å": {"r²SCAN": {"a": 4.765, "c": 3.207}, "HSE06": {"a": 4.756, "c": 3.194}, "PBEsol": {"a": 4.772, "c": 3.216}}, "sites_in_r²SCAN": [["Sn", "2a", 0.0, 0.0, 0.0], ["O", "4f", 0.3058, 0.3058, 0.0]], "starting_structure": "a measured one from the Crystallography Open Database"}, "the_guest's_place_in_r²SCAN_as_fractions_of_the_cell": [0.5, 0.0, 0.5], "nearby_atoms_in_r²SCAN_in_Å_from_the_guest_with_x_along_a_and_y_in_the_plane_of_a_and_b": [["Fe", 0.0, 0.0, 0.0], ["O", -1.6, -1.03, 0.0], ["O", 1.6, 1.03, 0.0], ["O", 0.86, -1.37, -1.51], ["O", -0.86, 1.37, -1.51], ["O", 0.86, -1.37, 1.51], ["O", -0.86, 1.37, 1.51], ["Sn", -0.03, -2.64, 0.0], ["Sn", 0.03, 2.64, 0.0], ["Sn", -2.51, 0.02, -1.65], ["Sn", 2.51, -0.02, -1.65], ["Sn", -2.51, 0.02, 1.65], ["Sn", 2.51, -0.02, 1.65], ["O", 3.32, -0.94, 0.0], ["O", -3.32, 0.94, 0.0]]}, "notes": {"on all the methods": ["These values are for this defect alone, spread at random, with no clusters or precipitates. The higher concentrations may be far more than the crystal can dissolve.", "A charged defect comes with free carriers or with other defects that balance its charge, and their own scattering is left out, as is any heat that carriers conduct. For a shallow dopant, the free carriers can scatter more than the dopant does.", "The charge's pull on the ions is included only within the supercell. In 16 tests in r²SCAN, carrying it on to 11 Å by Coulomb's law typically raised the added resistivity by about 10% (from −4 to +21%), so it's probably a little low here, unless other charges screen that pull. The rates at the lowest frequencies typically rose by half, and at most nearly threefold, while some others fell. In 56 more tests it moved the lowest resonance by over 10% in about a tenth, and at most by a factor of two.", "Scattering by the defect's spin, or by its hopping between equivalent distortions, is left out.", "Spin–orbit coupling is left out.", "In r²SCAN, the added resistivity at 1e20 per cm³ changes by 2.1% without the finest mesh of wavevectors, by relaxation times, and by 1.3% if the second neighbours' own force constants come from the strain alone.", "The pure crystal's own force constants and scattering rates were calculated once beforehand, in 563 core-hours, which the runs below leave out.", "VASP prints its BRMIX warning once in a charged cell's first, rough run, since that starts from neutral atoms' density. That one is harmless."]}, "run_times": ["r²SCAN relaxation in VASP (73 atoms): 1,569 s on 16 vCPUs (AMD EPYC).", "r²SCAN force constants in VASP, 6 runs (73 atoms): 1,092 to 1,901 s each on 16 vCPUs (AMD EPYC, Intel Xeon).", "the change in the force constants, and the supercell's stability, 4 runs: 1 to 2 s each on 4 vCPUs (AMD EPYC, Intel Xeon).", "r²SCAN relaxation in VASP, 2 runs (193 atoms): 2,595 to 5,304 s each on 32 vCPUs (AMD EPYC, Intel Xeon).", "r²SCAN force constants in VASP, 4 runs (193 atoms): 7,583 to 11,932 s each on 32 vCPUs (AMD EPYC, Intel Xeon).", "the T-matrix, and the Boltzmann equation in phono3py, 3 runs: 181 to 251 s each on 16 vCPUs (AMD EPYC, Intel Xeon).", "the scattering's phase shifts, for any resonances, 3 runs: 80 to 89 s each on 16 vCPUs (AMD EPYC).", "HSE06 relaxation in VASP (73 atoms): 2,101 s on 32 vCPUs (Intel Xeon).", "HSE06 single point, with the orbitals' phases, in VASP (73 atoms): 917 s on 32 vCPUs (Intel Xeon).", "HSE06 force constants in VASP, 4 runs (73 atoms): 4,462 to 5,646 s each on 32 vCPUs (AMD EPYC).", "PBEsol relaxation in VASP (73 atoms): 424 s on 16 vCPUs (Intel Xeon).", "PBEsol force constants in VASP (73 atoms): 2,310 s on 16 vCPUs (Intel Xeon)."]}